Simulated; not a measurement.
{"formula": "YFe2Al", "space_group": "Pmma", "property": "relaxed structure and formation energy", "method": {"name": "r²SCAN", "program": "dft", "known_error": "On magnetic metals in our tests, it missed measured formation enthalpies by 0.08 eV per atom and volumes by 2% on average. Its competing phases and elements may have used one too. Put on one zero, their energies agreed within 0.13 meV per atom in nine of ten, but about one magnetic run in fifty ended in another state."}, "notes": ["A learned potential took the relaxation's first steps, and DFT finished it. No distortion of lower symmetry was looked for, except any that an order of spins or orbitals brings, so the crystal may be unstable against one.", "The hull is built from a list of measured and predicted phases of these elements, in the same method. Most of those were relaxed by a learned potential and then loosely by DFT, which in a few left the potential's cell as it was.", "In our tests the cohesive energies of 22 transition metals missed by 0.4 eV per atom on average, and a compound carries its elements' errors in proportion.", "The states at the Fermi level are averaged over about 0.1 eV.", "A label such as Fe1 counts that element's sites, in the structure's order.", "The formation energy is relative to hcp Y (ferromagnetic in r²SCAN, unlike the real metal; the moments lower that metal by about 40 meV per Y atom), ferromagnetic bcc Fe and fcc Al.", "Our list of phases has no other structure of this formula, so none was compared.", "r²SCAN puts the magnetic metals Cr, Fe and Co too low in energy beside many of their compounds, so one that has been made can seem unstable, most of all where that element is among its competing phases. In our tests, the formation energies of CoSb, Co₂P, Zr₂Co, HfCo₂, FeGe, FeSi and Cr₃Si lay about 0.1 to 0.2 eV per atom above measured ones, but those of Pt's alloys with Cr or Fe (CrPt₃, FePt, FePt₃ and Fe₃Pt) lay about as far below.", "r²SCAN can give a metal moments that are too large, or that the real one lacks, and can choose the wrong order."], "caution": "Some of these results are doubtful; see the notes after them.", "structure": {"cell": {"a": 5.029, "b": 3.969, "c": 6.954}, "sites": [["Y", "2e", 0.25, 0, 0.3142], ["Fe", "2b", 0, 0.5, 0], ["Fe", "2e", 0.25, 0, 0.9047], ["Al", "2f", 0.25, 0.5, 0.6715]], "relaxed_in": "r²SCAN", "before_relaxation": {"source": "a calculated one, made by putting other elements into a structure from the Materials Project or the Crystallography Open Database and relaxing it with the learned potential PET-OMat", "space_group": "Pmma", "cell": {"a": 4.93, "b": 3.979, "c": 6.919}, "sites": [["Y", "2e", 0.25, 0, 0.3111], ["Fe", "2b", 0, 0.5, 0], ["Fe", "2e", 0.25, 0, 0.9053], ["Al", "2f", 0.25, 0.5, 0.6708]]}}, "values": {"formation_energy_eV_per_atom": -0.236, "energy_above_hull_meV_per_atom": 3, "cohesive_energy_eV_per_atom": 4.5, "band_gap_eV": 0.0, "states_at_fermi_level_per_eV_per_atom": 0.49, "unenhanced_sommerfeld_coefficient_mJ_per_K2_per_mol_of_atoms": 1.15, "density_g_per_cm3": 5.45, "volume_Å3_per_atom": 17.35, "magnetic_order": "ferromagnetic", "kind_of_order_is_decided_in_this_method": false, "net_moment_μB_per_formula_unit": 4.22, "dimensions_of_bonding": 3, "is_polar": false, "nearest_neighbours_Å": {"Fe–Fe": 2.44, "Fe–Al": 2.56, "Y–Fe": 2.85}, "neighbours": {"Y": "7 Fe (1 at 2.85, 2 at 2.94 and 4 at 3.21 Å), 6 Al (2 at 3.18 and 4 at 3.20 Å) and 2 Y at 3.61 Å", "Fe1": "6 Fe (4 at 2.44 and 2 at 2.51 Å), 2 Al at 2.61 Å and 4 Y at 3.21 Å [icosahedron]", "Fe2": "6 Fe (4 at 2.44 and 2 at 2.84 Å), 2 Al at 2.56 Å and 3 Y (1 at 2.85 and 2 at 2.94 Å)", "Al": "4 Fe (2 at 2.56 and 2 at 2.61 Å) and 6 Y (2 at 3.18 and 4 at 3.20 Å)"}, "shortest_distances_of_other_pairs_Å": {"Al–Al": 3.47}, "lowest_mixture_of_other_formulas": [{"formula": "YAl", "space_group": "Pbcm", "share_of_atoms": 0.5, "formation_energy_eV_per_atom": -0.479, "structure_is_by_analogy": true}, {"formula": "Fe", "share_of_atoms": 0.5}], "energy_above_that_mixture_meV_per_atom": 3}, "notes_on_the_results": {"notes": ["The relaxed crystal is itself among the listed phases, one from Alexandria.", "The magnetic order is undecided, since the lowest states are too close to rank with confidence."]}, "run_times": {"relaxation_and_ground_state": ["r²SCAN single point, 21 runs: from 6 s (8 atoms, 300 k-points, light settings) to 69 s (16 atoms, 168 k-points, spin-polarised, light settings) on 4 vCPUs, summing to 9.8 min.", "r²SCAN single point, 7 runs (spin-polarised): from 7 s (16 atoms, 168 k-points, light settings) to 21 s (16 atoms, 189 k-points, light settings) on 16 vCPUs, summing to 84 s.", "r²SCAN relaxation (8 atoms, 280 k-points, spin-polarised, 7 steps): 44 s on 4 vCPUs (Intel Xeon 6975P-C).", "r²SCAN relaxation (16 atoms, 330 k-points, spin-polarised, 4 steps): 4 s on one H100 GPU.", "r²SCAN relaxation (8 atoms, 280 k-points, spin-polarised, 8 steps): 6.3 min on 4 vCPUs (Intel Xeon 6975P-C).", "r²SCAN single point with band energies (8 atoms, 660 k-points, bands at 290 k-points, spin-polarised): 36 s on 4 vCPUs (AMD EPYC 9R45).", "Together these used 92 vCPU-minutes and 4 s of an H100."]}}